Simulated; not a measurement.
{"formula": "Sc2Ni4AlGe3", "space_group": "P-4m2", "property": "magnetic ground state among collinear orders", "method": {"name": "r²SCAN", "program": "dft", "known_error": "On metals of V to Ni other than oxides and halides in our tests, it told rightly whether a magnet has a net moment or is an antiferromagnet in 82 of 96, made strong magnets' net moments 14% too large on average, and gave moments to 13 of 22 that have no magnetic order. Its competing phases and elements may have used any of our builds. Put on one zero, their energies agreed within 0.13 meV per atom in nine of ten, but about one magnetic run in fifty ended in another state."}, "notes": ["The moments are spins alone, and a site's is that within a sphere whose radius is about 0.4 of its atom's shortest bond.", "A label such as Ni1 counts that element's sites, in the structure's order.", "Plain r²SCAN's moments in the antiferromagnetic metals that we tested were about right where the measured ones are large, but 1 to 2 μB too high where those are about 2 μB or less. Plain r²SCAN also gives moments, small or large, to many metals that have no magnetic order."], "caution": "Some of these results are doubtful; see the notes after them.", "values": {"magnetic_order": "antiferromagnetic", "kind_of_order_is_decided_in_this_method": false, "net_moment_μB_per_formula_unit": 0.0, "site_moments_μB": {"Sc": [0.04, -0.04], "Ni1": [0.35, -0.35], "Ni2": [0.35, -0.35]}, "list_of_orders": [{"order": "the ground state's order (spins opposed in all of the Ni1–Ni1 pairs at 10.06 Å)", "energy_meV_per_magnetic_atom": -0.1}, {"order": "parallel spins", "energy_meV_per_magnetic_atom": 0}, {"order": "no moments", "energy_meV_per_magnetic_atom": 12.0}]}, "structure": {"cell": {"a": 3.816, "c": 10.088}, "sites": [["Sc", "2g", 0, 0.5, 0.248], ["Ni", "1a", 0, 0, 0], ["Ni", "1b", 0.5, 0.5, 0], ["Ni", "2g", 0, 0.5, 0.6402], ["Al", "1c", 0.5, 0.5, 0.5], ["Ge", "1d", 0, 0, 0.5], ["Ge", "2g", 0, 0.5, 0.8636]], "relaxed_in": "r²SCAN", "starting_structure": "a calculated one from the Alexandria database"}, "ground_state": {"method": "r²SCAN", "program": "dft", "energy_above_hull_meV_per_atom": 76}, "notes_on_the_results": {"notes": ["By their coarse meshes of k-points, the list's energies can be several meV off.", "The magnetic order is undecided, since the lowest states are too close to rank with confidence. One of them has a net moment of 0.8 μB per formula unit, and the values are for another. Spins are parallel out to 9.73 Å, and opposed in all of the Ni1–Ni1 pairs at 10.09 Å and in all of the Ni2–Ni2 pairs at 10.09 Å. The spins form alternating (001) layers, 10.1 Å apart. DFT often gives a metal weak moments that the real one lacks, so this one's may not be real.", "This is the lowest state found from ten collinear starts. The list's distances and energies, per magnetic atom, are from rougher runs with fewer k-points, on the structure relaxed from parallel spins. With the two compared states relaxed and with the full k-points, this state lies 0.5 meV per magnetic atom below parallel spins. The atoms that count as magnetic here are half of the Ni."]}}